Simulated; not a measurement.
{"series": "Guests in place of Ti at the coherent interface of C54 TiSi2(001) with O-terminated α-quartz SiO2(0001)", "what_changes": "the guest", "about": "These values are gathered from the members' own records, and the series may have further members that aren't given here. A pair of members is compared in the methods that have both. The methods disagree on it if two put it in opposite orders, each by more than any stated margin, and it's otherwise too close to tell if one is within that margin. Signs are counted likewise. A percentage is null where the mean size is within the margin. Agreement between methods doesn't show that they're right.", "quantities": [{"quantity": "segregation energy, in eV: the guest's lowest form at the interface less its lowest in the bulk, so negative where it's bound", "methods_and_checks": [{"for": ["Al in place of Ti", "Si in place of Ti", "P in place of Ti", "S in place of Ti", "Cl in place of Ti", "Ni in place of Ti", "Mo in place of Ti", "Ru in place of Ti", "Ta in place of Ti", "W in place of Ti"], "about": "r²SCAN relaxations, from a learned potential's search, with the other methods as single points on those structures, scaled to their own lattices. They're at 0 K, with one guest in a small periodic cell. A guest is kept to its named sort of site, in the bulk too, though it may prefer another. In our tests on 6 cases at interfaces, twice the area moved the lowest segregation energy by 0.04 eV on average (8% of the mean size, and at most 0.11 eV), and the change in the work of separation by 0.07 eV on average (8% of the mean size, and at most 0.18 eV). Harder searches on other potentials found a form over 0.05 eV lower, in the bulk or at the interface, in none of 20 random cases, and on the faces in 4 of 20. None of those tests had a compound wire or SiO2. Too few measurements could be compared to pass or fail our segregation energies at interfaces. Against the only one, a loosely measured enthalpy at Al's interface with Al₂O₃, r²SCAN bound the guest too weakly, by 57% of the measured size."}, {"for": ["Mn in place of Ti", "Co in place of Ti"], "about": "r²SCAN relaxations, from a learned potential's search, with the other methods as single points on those structures, scaled to their own lattices. They're at 0 K, with one guest in a small periodic cell. A guest is kept to its named sort of site, in the bulk too, though it may prefer another. In our tests on 6 cases at interfaces, twice the area moved the lowest segregation energy by 0.04 eV on average (8% of the mean size, and at most 0.11 eV), and the change in the work of separation by 0.07 eV on average (8% of the mean size, and at most 0.18 eV). Harder searches on other potentials found a form over 0.05 eV lower, in the bulk or at the interface, in none of 20 random cases, and on the faces in 4 of 20. None of those tests had a compound wire or SiO2. Too few measurements could be compared to pass or fail our segregation energies at interfaces. Against the only one, a loosely measured enthalpy at Al's interface with Al₂O₃, r²SCAN bound the guest too weakly, by 57% of the measured size."}], "members": [{"member": "Al in place of Ti", "r²SCAN": -2.79, "PBEsol": -2.42, "RPBE": -2.61}, {"member": "Si in place of Ti", "r²SCAN": -3.47, "PBEsol": -2.99, "RPBE": -3.21}, {"member": "P in place of Ti", "r²SCAN": -2.66, "PBEsol": -2.1, "RPBE": -2.23}, {"member": "S in place of Ti", "note": "A form at the interface that relaxed about 0.1 eV lower isn't counted, since in it the guest and another defect lie apart.", "r²SCAN": -2.75, "PBEsol": -2.39, "RPBE": -2.46}, {"member": "Cl in place of Ti", "note": "In r²SCAN, at the interface, the final single point has forces of up to 0.28 eV/Å, so the form may lie somewhat lower.", "r²SCAN": -4.29, "PBEsol": -3.71, "RPBE": -3.91}, {"member": "Mn in place of Ti", "r²SCAN": -0.46, "PBEsol": -0.19, "RPBE": -0.38}, {"member": "Co in place of Ti", "r²SCAN": -1.07, "PBEsol": -0.84, "RPBE": -0.96}, {"member": "Ni in place of Ti", "r²SCAN": -1.38, "PBEsol": -1.19, "RPBE": -1.24}, {"member": "Mo in place of Ti", "r²SCAN": 0.14, "PBEsol": 0.14, "RPBE": 0.11}, {"member": "Ru in place of Ti", "r²SCAN": -0.43, "PBEsol": -0.27, "RPBE": -0.37}, {"member": "Ta in place of Ti", "r²SCAN": 0.13, "PBEsol": 0.13, "RPBE": 0.13}, {"member": "W in place of Ti", "r²SCAN": 0.19, "PBEsol": 0.19, "RPBE": 0.16}], "agreement": {"margin": 0.05, "PBEsol against r²SCAN": {"on_each_member's_sign": {"agree": 12, "disagree": 0}, "on_each_pair's_order": {"agree": 62, "disagree": 0, "too_close_to_tell": 4}, "mean_difference": 0.267, "mean_absolute_difference_as_percent_of_the_mean_size": 16.2, "mean_absolute_difference_in_changes_between_members_as_percent_of_their_mean_size": 13.6}, "RPBE against r²SCAN": {"on_each_member's_sign": {"agree": 12, "disagree": 0}, "on_each_pair's_order": {"agree": 61, "disagree": 0, "too_close_to_tell": 5}, "mean_difference": 0.156, "mean_absolute_difference_as_percent_of_the_mean_size": 10.1, "mean_absolute_difference_in_changes_between_members_as_percent_of_their_mean_size": 10.0}}}, {"quantity": "change in the ideal work of separation, in eV for each guest, when the interface is parted into two free faces, with the guest on the face of the wire", "methods_and_checks": [{"for": ["Al in place of Ti", "Si in place of Ti", "P in place of Ti", "S in place of Ti", "Cl in place of Ti", "Ni in place of Ti", "Mo in place of Ti", "Ru in place of Ti", "Ta in place of Ti", "W in place of Ti"], "about": "r²SCAN relaxations, from a learned potential's search, with the other methods as single points on those structures, scaled to their own lattices. They're at 0 K, with one guest in a small periodic cell. A guest is kept to its named sort of site, in the bulk too, though it may prefer another. In our tests on 6 cases at interfaces, twice the area moved the lowest segregation energy by 0.04 eV on average (8% of the mean size, and at most 0.11 eV), and the change in the work of separation by 0.07 eV on average (8% of the mean size, and at most 0.18 eV). Harder searches on other potentials found a form over 0.05 eV lower, in the bulk or at the interface, in none of 20 random cases, and on the faces in 4 of 20. None of those tests had a compound wire or SiO2. This sort missed its lab check, of the sign of a guest's effect on adhesion. With the guest in the lowest form that counted on either face, r²SCAN (in some cases r²SCAN+rVV10) had the right sign in 12 of 13 cases where it lowers a measured adhesion, and in 6 of 11 where it raises one (3 of 11 before we found values on oxides' faces unsound, and stopped counting them). With the guest kept on the wire's face those were 9 of 13 and 9 of 11. Most of the measurements are loose, and a bare face can be far more reactive than a real one."}, {"for": ["Mn in place of Ti", "Co in place of Ti"], "about": "r²SCAN relaxations, from a learned potential's search, with the other methods as single points on those structures, scaled to their own lattices. They're at 0 K, with one guest in a small periodic cell. A guest is kept to its named sort of site, in the bulk too, though it may prefer another. In our tests on 6 cases at interfaces, twice the area moved the lowest segregation energy by 0.04 eV on average (8% of the mean size, and at most 0.11 eV), and the change in the work of separation by 0.07 eV on average (8% of the mean size, and at most 0.18 eV). Harder searches on other potentials found a form over 0.05 eV lower, in the bulk or at the interface, in none of 20 random cases, and on the faces in 4 of 20. None of those tests had a compound wire or SiO2. This sort missed its lab check, of the sign of a guest's effect on adhesion. With the guest in the lowest form that counted on either face, r²SCAN (in some cases r²SCAN+rVV10) had the right sign in 12 of 13 cases where it lowers a measured adhesion, and in 6 of 11 where it raises one (3 of 11 before we found values on oxides' faces unsound, and stopped counting them). With the guest kept on the wire's face those were 9 of 13 and 9 of 11. Most of the measurements are loose, and a bare face can be far more reactive than a real one."}], "members": [{"member": "Al in place of Ti", "note": "Relaxed again without the guest, the host of the form on the TiSi2 ends in another form, 0.19 eV below the clean parted cell in r²SCAN. The guest's energies there count from that host. If it takes that form only once the guest has gone, they're too high by as much. In r²SCAN, on the faces, the cell without the guest is magnetic, which may be an artefact. The clean TiSi2 parts more easily within itself, so this isn't where the joint would break, and its own atoms may also gain by staying on the other face. So its faces are metastable, and the value of a guest that disturbs them is unsure by up to about 1.6 eV. The bare oxygen-rich face is far more reactive than a real one, and the lowest way of pairing its oxygens wasn't searched for.", "r²SCAN": -0.38, "PBEsol": -0.7, "RPBE": -0.32}, {"member": "Si in place of Ti", "note": "In r²SCAN, on the faces, the cell without the guest is magnetic, which may be an artefact. The clean TiSi2 parts more easily within itself, so this isn't where the joint would break, and its own atoms may also gain by staying on the other face. So its faces are metastable, and the value of a guest that disturbs them is unsure by up to about 1.6 eV. The bare oxygen-rich face is far more reactive than a real one, and the lowest way of pairing its oxygens wasn't searched for.", "r²SCAN": -1.52, "PBEsol": -1.68, "RPBE": -1.41}, {"member": "P in place of Ti", "note": "In r²SCAN, on the faces, the cell without the guest is magnetic, which may be an artefact. The clean TiSi2 parts more easily within itself, so this isn't where the joint would break, and its own atoms may also gain by staying on the other face. So its faces are metastable, and the value of a guest that disturbs them is unsure by up to about 1.6 eV. The bare oxygen-rich face is far more reactive than a real one, and the lowest way of pairing its oxygens wasn't searched for.", "r²SCAN": -3.3, "PBEsol": -3.44, "RPBE": -3.22}, {"member": "S in place of Ti", "note": "A form at the interface that relaxed about 0.1 eV lower isn't counted, since in it the guest and another defect lie apart. Relaxed again without the guest, the host of the form on the TiSi2 ends in another form, 0.17 eV below the clean parted cell in r²SCAN. The guest's energies there count from that host. If it takes that form only once the guest has gone, they're too high by as much. A form that counts on the faces moves three or more of the host's atoms by over 0.6 Å in this narrow cell, so its energy may depend on the coverage. In r²SCAN and RPBE, on the faces, the cell without the guest is magnetic, which may be an artefact. The clean TiSi2 parts more easily within itself, so this isn't where the joint would break, and its own atoms may also gain by staying on the other face. So its faces are metastable, and the value of a guest that disturbs them is unsure by up to about 1.6 eV. The bare oxygen-rich face is far more reactive than a real one, and the lowest way of pairing its oxygens wasn't searched for.", "r²SCAN": -3.62, "PBEsol": -3.94, "RPBE": -3.58}, {"member": "Cl in place of Ti", "note": "In r²SCAN, at the interface, the final single point has forces of up to 0.28 eV/Å, so the form may lie somewhat lower. Relaxed again without the guest, the host of the form on the TiSi2 ends in another form, 0.56 eV below the clean parted cell in r²SCAN. The guest's energies there count from that host. If it takes that form only once the guest has gone, they're too high by as much. In r²SCAN and RPBE, on the faces, the cell without the guest is magnetic, which may be an artefact. The clean TiSi2 parts more easily within itself, so this isn't where the joint would break, and its own atoms may also gain by staying on the other face. So its faces are metastable, and the value of a guest that disturbs them is unsure by up to about 1.6 eV. The bare oxygen-rich face is far more reactive than a real one, and the lowest way of pairing its oxygens wasn't searched for.", "r²SCAN": -2.76, "PBEsol": -3.08, "RPBE": -2.94}, {"member": "Mn in place of Ti", "note": "Relaxed again without the guest, the host of the form on the TiSi2 ends in another form, 0.19 eV below the clean parted cell in r²SCAN. The guest's energies there count from that host. If it takes that form only once the guest has gone, they're too high by as much. In r²SCAN, on the faces, the cell without the guest is magnetic, which may be an artefact. The clean TiSi2 parts more easily within itself, so this isn't where the joint would break, and its own atoms may also gain by staying on the other face. So its faces are metastable, and the value of a guest that disturbs them is unsure by up to about 1.6 eV. The bare oxygen-rich face is far more reactive than a real one, and the lowest way of pairing its oxygens wasn't searched for.", "r²SCAN": -1.12, "PBEsol": -0.47, "RPBE": -0.68}, {"member": "Co in place of Ti", "note": "Relaxed again without the guest, the host of the form on the TiSi2 ends in another form, 0.34 eV below the clean parted cell in r²SCAN. The guest's energies there count from that host. If it takes that form only once the guest has gone, they're too high by as much. The clean TiSi2 parts more easily within itself, so this isn't where the joint would break, and its own atoms may also gain by staying on the other face. So its faces are metastable, and the value of a guest that disturbs them is unsure by up to about 1.6 eV. The bare oxygen-rich face is far more reactive than a real one, and the lowest way of pairing its oxygens wasn't searched for.", "r²SCAN": -1.67, "PBEsol": -1.75, "RPBE": -1.51}, {"member": "Ni in place of Ti", "note": "Relaxed again without the guest, the host of the form on the TiSi2 ends in another form, 0.34 eV below the clean parted cell in r²SCAN. The guest's energies there count from that host. If it takes that form only once the guest has gone, they're too high by as much. The clean TiSi2 parts more easily within itself, so this isn't where the joint would break, and its own atoms may also gain by staying on the other face. So its faces are metastable, and the value of a guest that disturbs them is unsure by up to about 1.6 eV. The bare oxygen-rich face is far more reactive than a real one, and the lowest way of pairing its oxygens wasn't searched for.", "r²SCAN": -1.55, "PBEsol": -1.64, "RPBE": -1.4}, {"member": "Mo in place of Ti", "note": "In r²SCAN, on the faces, the cell without the guest is magnetic, which may be an artefact. The clean TiSi2 parts more easily within itself, so this isn't where the joint would break, and its own atoms may also gain by staying on the other face. So its faces are metastable, and the value of a guest that disturbs them is unsure by up to about 1.6 eV. The bare oxygen-rich face is far more reactive than a real one, and the lowest way of pairing its oxygens wasn't searched for.", "r²SCAN": -0.14, "PBEsol": -0.18, "RPBE": -0.19}, {"member": "Ru in place of Ti", "note": "In r²SCAN, on the faces, the cell without the guest is magnetic, which may be an artefact. The clean TiSi2 parts more easily within itself, so this isn't where the joint would break, and its own atoms may also gain by staying on the other face. So its faces are metastable, and the value of a guest that disturbs them is unsure by up to about 1.6 eV. The bare oxygen-rich face is far more reactive than a real one, and the lowest way of pairing its oxygens wasn't searched for.", "r²SCAN": -0.34, "PBEsol": -0.42, "RPBE": -0.35}, {"member": "Ta in place of Ti", "note": "In r²SCAN, on the faces, the cell without the guest is magnetic, which may be an artefact. The clean TiSi2 parts more easily within itself, so this isn't where the joint would break, and its own atoms may also gain by staying on the other face. So its faces are metastable, and the value of a guest that disturbs them is unsure by up to about 1.6 eV. The bare oxygen-rich face is far more reactive than a real one, and the lowest way of pairing its oxygens wasn't searched for.", "r²SCAN": -0.03, "PBEsol": -0.03, "RPBE": -0.04}, {"member": "W in place of Ti", "note": "In r²SCAN, on the faces, the cell without the guest is magnetic, which may be an artefact. The clean TiSi2 parts more easily within itself, so this isn't where the joint would break, and its own atoms may also gain by staying on the other face. So its faces are metastable, and the value of a guest that disturbs them is unsure by up to about 1.6 eV. The bare oxygen-rich face is far more reactive than a real one, and the lowest way of pairing its oxygens wasn't searched for.", "r²SCAN": -0.2, "PBEsol": -0.23, "RPBE": -0.24}], "agreement": {"margin": 0.05, "PBEsol against r²SCAN": {"on_each_member's_sign": {"agree": 11, "disagree": 0, "too_close_to_tell": 1}, "on_each_pair's_order": {"agree": 61, "disagree": 1, "too_close_to_tell": 4}, "mean_difference": -0.0775, "mean_absolute_difference_as_percent_of_the_mean_size": 13.4, "mean_absolute_difference_in_changes_between_members_as_percent_of_their_mean_size": 17.0}, "RPBE against r²SCAN": {"on_each_member's_sign": {"agree": 11, "disagree": 0, "too_close_to_tell": 1}, "on_each_pair's_order": {"agree": 63, "disagree": 0, "too_close_to_tell": 3}, "mean_difference": 0.0625, "mean_absolute_difference_as_percent_of_the_mean_size": 8.0, "mean_absolute_difference_in_changes_between_members_as_percent_of_their_mean_size": 11.3}}}]}